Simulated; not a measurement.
{"film": "amorphous InGaZnO₄ of low density (5.53 g/cm³)", "defect": "two H in an oxygen vacancy", "series": "Pairs of H in oxygen vacancies in amorphous InGaZnO₄ of low density (5.53 g/cm³), from site to site", "method": "Plane-wave PAW DFT in our DFT code, at the one k-point (¼, ¼, ¼) and at the film's own fixed lattice. r²SCAN found the structures, with the middle of a smooth cutoff at 330 eV in the searches and then at 540 eV. HSE06, DD-PBE0 and HISS are single points at those structures, at 510 eV. DD-PBE0 has 1/ε∞ = 0.292 of exact exchange, by the film's calculated ε∞, and HISS is a double range-separated hybrid. An even number of electrons was relaxed without spin, and then tested for a lower magnetic state in r²SCAN, but in the hybrids only at saddles with a narrow gap. \"HSE06, relaxed\" is no single point, but has each structure converged again in HSE06. At each charge DFT relaxed starting structures about the site, and for a full shell that stayed there a learned potential proposed more. The lowest form at the site was taken, which needn't be the lowest in the cell. Where hops were searched, it then settled, step by step, into any lower minimum that it reaches with its electrons kept, either over less than 0.2 eV or, if that minimum is no hop away, by a way no higher than its lowest hop. Values are for the settled form unless they say otherwise. At charge 0 only forms with both H on metals were searched, and others may lie lower. At +2, which was searched less widely, the pair is H₂, or one H on metal with a hydroxyl near it. A formation energy has the Fermi level at the conduction edge, counts O from ½O₂ and H from ½H₂ at rest, and has Kumagai and Oba's correction for a charge's images. A level (q/q′) is the Fermi level at which those charges tie. Levels are counted from the same method's conduction edge in the perfect cell, with its atoms at rest, so a negative one is in the gap and a positive one in the band. That edge is at Γ, from a 2×2×2 mesh. Electrons that spread over more than a quarter of the atoms are the band's, and give no value. Atoms' shares and charges, lengths and harmonic wavenumbers are r²SCAN's. A free energy adds the ideal gas and three modes for each atom that comes or goes, and no other change in the film's vibrations or edges. To see whether the glass itself had relaxed, each full shell's form was undone, with any missing O put back in the best of up to 25 holes. A form one hop away wasn't, and may include such a gain. It's the end of one of the lowest few hops, and others may end lower. In, Ga and Zn count as bonded to O within 2.65, 2.35 and 2.5 Å, and to H within 2.45, 2.2 and 2.25. A bond to O is broken or made if it passes that by 0.15 Å on both sides. Coordinates are in Å from the O, the vacant site, the H or the middle of two H.", "film's_making": "The film is modelled by 8 cubic, periodic and stoichiometric cells of 168 atoms, with no surface and no hydrogen of their own. A learned potential cooled each from a melt, at 10 K/ps from 1,900 to 700 K, in a swollen box that it then released, which left it less dense, with wider voids. r²SCAN relaxed the cells to zero pressure, though a cube keeps a shear stress of about 1 GPa, and aged them: it put a vacancy (neutral, and +2) or a proton at each O, or a hydride beside each metal atom, relaxed, undid that and relaxed again, and kept any form that was over 0.04 eV lower with no O–O or metal–metal bond. A wider search can still find lower ones. A sputtered or ALD film isn't made so, and its structure may differ.", "known_errors": "At 34 sites r²SCAN's search was repeated with twice the effort and another seed. Of their 60 forms, 49 kept their energy within 0.05 eV. Seven came out lower, by up to 0.4 eV (about 30% of r²SCAN's gap), and four higher, by up to 0.75. Forms in five compositions were relaxed again in cells eight times as large, in r²SCAN at the lower cutoff and with no new search. Some bare vacancies then gave their electrons to the band, and fell by 0.4 to 1.5 eV (30% of r²SCAN's gap or more), so the small cell can hold forms that a film wouldn't. They were all three neutral ones whose filled level lay within 0.3 eV of the conduction edge, three of 13 from there to 0.7, and seven of nine at +1 within 0.6, but none of 13 deeper forms. With electrons kept at the defect, 39 levels moved by 0.05 eV (root mean square; 4% of that gap), and 81 formation energies by 0.06, but 20 others, in which more than five atoms move over 0.5 Å, by 0.18 (15%). At the same structures, 16 r²SCAN levels differed in VASP by 0.04 eV, and 40 formation energies by 0.07 (root mean squares; 3 and 5% of the gap). From each method's conduction edge, 29 levels lay on average 0.57 eV higher in r²SCAN than in the RPA with G₀W₀'s edge, and 0.40 higher in HSE06 (19 and 14% of G₀W₀'s gap). DD-PBE0's and HISS's differed from the RPA's by 2 and 5% of it (root mean squares), though their gaps are 17% wider.", "lab_check": "We found no measured thermodynamic level or formation energy of this defect in an amorphous film, so those and their trends with composition are unchecked. HSE06's gap of amorphous InGaZnO₄ is 21% under measured ones, and DD-PBE0's and HISS's are 8 to 9% over.", "cell": {"atoms": "In24 Ga24 Zn24 O96", "side_Å": 13.16, "film's_density_g/cm³": 5.53}, "site": "cell 4, site 130 (In2GaZn), an O that was chosen at random, apart from its cell's others", "that_O_in_the_perfect_film": {"its_metals_(and_how_many_O_each_has)": "Ga at 1.86 Å (4 O), Zn at 1.94 Å (4 O), In at 2.32 Å (6 O), In at 2.40 Å (6 O)", "Bader_charge_e": -1.31, "electron's_potential_energy_over_the_mean_at_O_eV": -0.0, "atoms_within_3.5_Å_xyz": "O 0.00 0.00 0.00; Ga -0.78 1.58 -0.61; Zn 0.46 -1.54 -1.08; In 2.05 1.04 -0.27; In -1.48 0.06 1.88; O -1.20 2.13 1.09; O 2.22 -0.67 -1.58; O 0.74 2.41 -1.27; O -0.47 -1.79 2.23; O -1.96 1.23 -1.97; O 1.86 1.63 1.79; O 1.49 -2.80 0.17; O -3.21 0.12 0.58; Ga 1.22 -2.29 2.00; O -0.50 -2.48 -2.41"}, "cell's_gap_eV": {"r²SCAN": 1.46, "HSE06": 2.6, "DD-PBE0": 3.71, "HISS": 3.5, "HSE06, relaxed": 2.68}, "calculated_static_permittivity_in_the_correction": 11.0, "charges": [{"charge": "+2", "starting_structures": "31, of which 3 went to another place or bonding", "hydrogen_is": "one H on metal and a hydroxyl", "hydrogen": [{"nearest_O_Å": 2.674, "its_metals": "Ga at 1.67 Å (3 O), Zn at 1.77 Å (3 O)", "other_H_Å": 3.072, "Bader_charge_e": -0.47}, {"nearest_O_Å": 0.987, "next_O_Å": 1.96, "between_those_O_Å": 2.91, "nearest_O's_metals": "Ga at 2.05 Å (4 O), In at 2.30 Å (6 O), In at 2.39 Å (5 O)", "other_H_Å": 3.072, "Bader_charge_e": 0.6}], "from_the_chosen_site_Å": 1.64, "film's_change": {"furthest_move": "In by 0.54 Å", "move_over_0.5_Å": "1 In", "bonds_broken": "1 In–O", "bonds_made": "2 In–O"}, "atoms_within_3.5_Å_xyz": "H 0.82 1.20 -0.51; H -0.82 -1.20 0.51; O 0.30 -0.34 1.87; Zn 1.49 -0.22 -1.32; O -1.60 -1.63 0.09; O -2.29 1.44 0.45; O 2.40 -1.39 0.04; In -0.91 1.61 2.08; O 0.41 -1.13 -2.56; Ga 0.22 2.73 -0.78; Ga 2.03 -0.88 1.86; In -0.92 -2.55 -2.01; In -3.25 -0.28 0.96; O -1.02 2.49 -2.11; O -0.19 3.31 0.91", "H's_wavenumbers_cm⁻¹": [3342, 1648, 1020, 906, 839, 649], "formation_energy_eV": {"r²SCAN": 2.91, "HSE06": 3.24, "DD-PBE0": 4.21, "HISS": 4.19, "HSE06, relaxed": 3.33}, "of_which_the_images'_correction_in_r²SCAN_eV": 0.42, "to_add_for_a_free_energy_eV": {"for its O, against 0.2 bar of O₂": {"100 °C": -0.39}, "for its H, against 0.05 bar of H₂": {"100 °C": 0.75}, "note": "Those two gases can't be in equilibrium together. In H₂, water sets a far lower potential for O, which wasn't calculated."}}, {"charge": "+1", "starting_structures": "2, of which 1 gave electrons to the conduction band", "hydrogen_is": "two H on metals", "hydrogen": [{"nearest_O_Å": 1.76, "its_metals": "In at 2.23 Å (5 O)", "other_H_Å": 2.275, "Bader_charge_e": -0.11}, {"nearest_O_Å": 2.685, "its_metals": "Ga at 1.65 Å (3 O), Zn at 1.75 Å (3 O)", "other_H_Å": 2.275, "Bader_charge_e": -0.46}], "from_the_chosen_site_Å": 0.57, "film's_change": {"furthest_move": "In by 0.51 Å", "move_over_0.5_Å": "1 In", "bonds_made": "2 In–O"}, "formation_energy_eV": {"r²SCAN": 5.39, "HSE06": 5.68, "DD-PBE0": 6.21, "HISS": 6.43}, "of_which_the_images'_correction_in_r²SCAN_eV": 0.11}, {"charge": "0", "starting_structures": "39", "hydrogen_is": "two H on metals", "hydrogen": [{"nearest_O_Å": 2.486, "its_metals": "Ga at 1.63 Å (4 O), In at 2.15 Å (5 O)", "other_H_Å": 2.325, "Bader_charge_e": -0.48}, {"nearest_O_Å": 2.667, "its_metals": "Ga at 1.63 Å (3 O), Zn at 1.78 Å (3 O)", "other_H_Å": 2.325, "Bader_charge_e": -0.46}], "from_the_chosen_site_Å": 0.73, "film's_change": {"furthest_move": "In by 0.47 Å", "bonds_made": "2 In–O"}, "atoms_within_3.5_Å_xyz": "H 0.88 -0.21 0.73; H -0.88 0.21 -0.73; Zn -0.04 -1.19 -1.44; In 1.66 1.46 -0.38; Ga 0.55 -1.54 1.61; Ga -1.32 1.77 -0.86; O 1.67 -0.23 -1.73; O -1.22 -1.20 1.93; O 0.83 -2.50 -0.23; O -1.68 2.35 0.86; O 0.21 2.69 -1.36; O 1.41 2.14 1.62; In -2.40 0.63 2.02; In 2.83 -1.77 -0.86; O 3.34 0.49 0.73", "H's_wavenumbers_cm⁻¹": [1762, 1649, 936, 795, 736, 632], "formation_energy_eV": {"r²SCAN": 4.16, "HSE06": 4.12, "DD-PBE0": 4.17, "HISS": 4.44, "HSE06, relaxed": 4.1}, "to_add_for_a_free_energy_eV": {"for its O, against 0.2 bar of O₂": {"100 °C": -0.39}, "for its H, against 0.05 bar of H₂": {"100 °C": 0.63, "250 °C": 0.88}, "note": "Those two gases can't be in equilibrium together. In H₂, water sets a far lower potential for O, which wasn't calculated."}}], "level_(+2/0)_from_the_conduction_edge_eV": {"r²SCAN": 0.62, "HSE06": 0.44, "DD-PBE0": -0.02, "HISS": 0.12, "HSE06, relaxed": 0.38}, "stable_charge_at_the_conduction_edge,_before_any_hop": {"r²SCAN": "+2", "HSE06": "+2", "DD-PBE0": "0", "HISS": "+2", "HSE06, relaxed": "+2"}, "those_methods_agree_on_it": false, "formation_energy_of_this_site's_vacancy_with_no_H,_before_any_settling_elsewhere,_by_charge_eV": {"+2": {"r²SCAN": 3.42, "HSE06": 3.75, "DD-PBE0": 4.74, "HISS": 4.72, "HSE06, relaxed": 3.84}, "0": {"r²SCAN": 3.74, "HSE06": 3.58, "DD-PBE0": 3.68, "HISS": 4.05, "HSE06, relaxed": 3.57}}, "energy_of_filling_it_from_H₂,_for_each_H,_with_electrons_at_the_conduction_edge_eV": {"from charge 0 to 0": {"r²SCAN": 0.21, "HSE06": 0.27, "DD-PBE0": 0.25, "HISS": 0.19, "HSE06, relaxed": 0.26}, "from charge +2 to 0": {"r²SCAN": 0.37, "HSE06": 0.18, "DD-PBE0": -0.28, "HISS": -0.14, "HSE06, relaxed": 0.13}}, "notes": ["At charge +1, in relaxed HSE06, the electrons lie in the conduction band, so there is no value.", "At charge +1, the program warns of gap_may_close in relaxed HSE06.", "At charge +1, relaxing in HSE06 led to another structure, with a move of 1.0 Å, so that has no value."], "note_on_the_runs": "A run of rough relaxations has up to four, with the time of all and the steps of the longest.", "run_times": ["rough r²SCAN relaxations of a search, in our DFT code, 23 runs (168 to 169 atoms): 70 to 548 s each on 8 vCPUs (AMD EPYC, Intel Xeon).", "relaxations with a learned potential, and not DFT, 2 runs (169 atoms): 4 to 5 s each on one shared H100.", "r²SCAN relaxation and single point, in our DFT code, 4 runs (168 to 169 atoms): 229 to 514 s each on 8 vCPUs (AMD EPYC).", "single points in HSE06, DD-PBE0, HISS, with the search for lower states, in our DFT code, 4 runs (168 to 169 atoms): 45 to 120 s each on one H200.", "HSE06 relaxation and single point, in our DFT code, 4 runs (168 to 169 atoms): 25 to 70 s each on one H200.", "r²SCAN force constants by finite differences, in our DFT code, 3 runs (168 to 169 atoms): 325 to 679 s each on 8 vCPUs (AMD EPYC).", "the molecule O₂ in each method, in our DFT code (2 atoms): 229 s on 8 vCPUs (AMD EPYC).", "the molecule H₂ in each method, in our DFT code (2 atoms): 53 s on one H200.", "single points in r²SCAN, HSE06, DD-PBE0, HISS, with the search for lower states, in our DFT code (168 atoms): 142 s on one H200.", "single points in HSE06, with the search for lower states, in our DFT code (168 atoms): 42 s on one H200."]}